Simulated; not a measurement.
{"formula": "Y2MoO3(SeO3)3", "space_group": "P-1", "property": "point defect", "of": {"defect": "interstitial Y"}, "method": {"name": "r²SCAN supercell at one k-point, searched from several starting structures in PBEsol, relaxed in VASP, given its energies by single points in our DFT code, corrected for its size, and set against HSE06's band edges", "program": "VASP 6.6.1 for the supercells' structures, with our DFT code for their energies, our DFT code for the band edges and the permittivity, and pydefect 0.10.1 for the correction", "known_error": "This sort of defect wasn't checked systematically, but donors' levels deeper than 0.1 eV were 0.4 eV from measured ones on average, and anion vacancies' 0.6 eV; formation energies were 0.5 eV off for Schottky and Frenkel pairs, nearly all in halides, and a like calculation of neutral oxygen vacancies was 0.8 eV off. All those tests but the oxygen vacancies' had VASP's energies for the supercells, and not our DFT code's. The cells weren't relaxed again in our DFT code, which would usually change the energies only slightly. A capture's relaxation and emission peak are more sensitive to that."}, "notes": ["Charges from +3 to −1 were calculated, in a supercell of 108 atoms whose images lie 9.9 Å apart. There, at one mean-value k-point, away from Γ, VASP relaxed 14 defect structures with PBEsol, and then, with r²SCAN, the best at each charge that the defect held. A relaxation stops, often at its first step in the second functional, once it is predicted to gain under 4 meV more in the first or 8 meV in the second, and that gain is counted. One that runs out of steps may have up to 50 meV left. The size correction (after Kumagai and Oba) uses a static permittivity of 9.2 to 13.0 by axis.", "The remaining notes are on the crystal's structure and ground state.", "In a wide-gap oxide of Ti, V, Nb, Ta, Mo or W, the gap in r²SCAN is typically 0 to 15% below the measured edge of absorption, by our tests."], "caution": "Some of these results are doubtful; see the notes after them.", "structure": {"cell": {"a": 6.513, "b": 7.086, "c": 10.783, "alpha": 84.84, "beta": 73.19, "gamma": 86.46}, "sites": [["Y", "2i", 0.2027, 0.1825, 0.1686], ["Y", "2i", 0.2676, 0.3608, 0.4909], ["Mo", "2i", 0.2782, 0.1077, 0.7946], ["Se", "2i", 0.2026, 0.6604, 0.2167], ["Se", "2i", 0.2123, 0.8599, 0.5064], ["Se", "2i", 0.3424, 0.6368, 0.8578], ["O", "2i", 0.0402, 0.1916, 0.393], ["O", "2i", 0.0593, 0.8723, 0.1959], ["O", "2i", 0.0816, 0.6001, 0.3816], ["O", "2i", 0.1, 0.4996, 0.149], ["O", "2i", 0.1775, 0.8287, 0.8208], ["O", "2i", 0.2133, 0.1665, 0.9549], ["O", "2i", 0.2817, 0.0381, 0.5831], ["O", "2i", 0.3062, 0.3255, 0.7011], ["O", "2i", 0.3585, 0.662, 0.5403], ["O", "2i", 0.4269, 0.3453, 0.2706], ["O", "2i", 0.4499, 0.7282, 0.9617], ["O", "2i", 0.4533, 0.9752, 0.2323]], "relaxed_in": "r²SCAN", "starting_structure": "a measured one from the Crystallography Open Database"}, "values": {"host_band_gap_eV": 4.18, "stable_charges": [3, 1, 0], "transition_levels": [{"charges": "+3/+1", "above_valence_band_eV": 2.04, "below_conduction_band_eV": 2.15}, {"charges": "+1/0", "above_valence_band_eV": 3.26, "below_conduction_band_eV": 0.92}], "formation_energy_with_fermi_level_at_valence_band_top_eV": {"+3": -1.64, "+2": 0.54, "+1": 2.43, "0": 5.69}, "formation_energy_with_fermi_level_in_mid_gap_eV": 4.52, "growth_for_these_energies": {"favours_the_defect": "most", "chemical_potentials_from_elements_at_0_K_eV": {"Y": -8.47}, "in_equilibrium_with": ["elemental Se", "solid Y₂(SeO₃)₃ (structure by analogy)", "solid Y₂MoO₄(SeO₃)₂ (structure by analogy)"]}, "opposite_growth": {"chemical_potentials_from_elements_at_0_K_eV": {"Y": -9.51}, "in_equilibrium_with": ["O₂ gas at 1000 K and 1 bar", "elemental Se", "solid MoO₃ from the Materials Project"], "adds_to_formation_energy_eV": 1.03}, "unpaired_electrons": {"+3": 0, "+1": 0, "0": 1}, "capture_of_a_carrier": {"charge_before": 2, "captures": "hole", "zero_phonon_line_eV": 2.18, "relaxation_energy_eV": 1.99, "mean_phonon_energy_meV": null, "huang_rhys_factor": null, "classical_barrier_to_nonradiative_capture_eV": null, "emission_peak_if_radiative_eV": null, "emission_width_at_300_K_eV": null}}, "ground_state": {"method": "r²SCAN", "program": "our DFT code", "energy_above_hull_meV_per_atom": 0, "magnetic_order": "none"}, "notes_on_the_results": {"notes": ["Aligned by the mean electrostatic potential, HSE06's valence-band top lies 0.60 eV below r²SCAN's, and its conduction-band bottom 0.36 eV above r²SCAN's, whose gap is 3.22 eV with the supercell's settings. Unless it is said below, a deep level stays put while those edges move, so its depth changes by that edge's shift.", "The formation energies and levels are from single points in our DFT code with r²SCAN, at the same k-point, on the structures that VASP relaxed: the perfect cell's and the defect's at charges of +3, +2, +1, 0 and −1. The elements' energies are our DFT code's too, as the chemical potentials are. The structures, the spins, the orbitals that decide which states count and the relaxation that follows a capture are VASP's. So are r²SCAN's own gap and band edges above, and the energy by which the perfect crystal traps a carrier, which therefore compares only roughly with the energies here.", "The level (+3/+1) takes more than one electron at once (negative U), and there the charge +2 lies 0.15 eV higher.", "At a charge of +3, it has 7 O at 2.17 to 2.46 Å. At a charge of +1, it has 6 O at 2.10 to 2.52 Å, and one Se atom has moved 1.9 Å away from it. At a charge of 0, with one unpaired electron and 73% of the atoms' spin on one Mo, it has 6 O at 2.15 to 2.47 Å, and one Se atom has moved 0.9 Å away from it.", "From its element at 0 K, whatever else that would form, it costs 8.48 eV less.", "At a charge of +2 the defect can capture a hole from the valence-band top, which frees 2.18 eV. The atoms then rearrange, by 53.5 amu^½ Å in mass-weighted distance, and give 1.99 eV to phonons, so the emission peaks at 0.19 eV. Of that relaxation, 0.21 eV is the correction for the cell's size, mostly for the ions' polarisation beyond it. The motion and its forces are only those within the cell. An atom moves by 1.5 Å or more, so that distance is too long if a like site lies nearer. By the forces that set off that motion, the phonons' mean energy is 27 meV, and so the Huang–Rhys factor is 75. That makes the band 0.54 eV wide at half its height in the cold, and 0.79 eV at 300 K. The two states' parabolas cross 0.00 eV up, which is the classical barrier to capture without light. Any error in HSE06's gap passes into these energies. This capture is at the level (+3/+2), 2.18 eV above the valence-band top and 2.00 eV below the conduction-band bottom. That isn't among the levels above, since the state at a charge of +2 misses being stable by 0.15 eV where it comes nearest. In that state, with one unpaired electron and 68% of the atoms' spin on one Se and one O, it has 6 O at 2.12 to 2.38 Å, and one Se atom has moved 0.9 Å away from it. One pair of parabolas doesn't describe so long a move, so the phonons' energy, the Huang–Rhys factor and the barrier can't be trusted. By these energies so much of what the capture frees goes to phonons that it would hardly give light, so its peak and width are only for information. The hole is taken from its band's edge, though by this method it first traps itself in this crystal, by 0.62 eV, which would lower the zero-phonon line by as much. In our tests in GaN, this method's emission peaks were 0.15 to 0.9 eV too low.", "These numbers aren't settled, and are only for information. With the Fermi level at the valence-band top, the formation energy came out at 10.72 eV at a charge of −1.", "O₂ is taken as no richer than at 1000 K and 1 bar, and all else is at 0 K. With the Fermi level less than 0.55 eV above the valence-band top its energy is below zero, so it would form until it had pushed the Fermi level back.", "The size correction reaches 1.7 eV, so the energy at a charge of +3 is less sure. Each charge's spin was chosen at a k-point that splits degenerate levels, and in PBEsol unless another came close there, so a higher one may be the true one. Only its likeliest places were calculated, so a lower one may have been missed. Only the nearest neighbours are listed, so longer bonds may be left out. Where Y has a partly filled d shell, its levels are less sure, since r²SCAN misplaces such a shell. In such a compound of Mo, HSE06's gap may be too wide as well as too narrow, and the levels' depths err with it. The edges' error also passes into the formation energies of charged states, and of those with a shallow or localised carrier."]}, "run_times": {"this_property": ["Our DFT code, r²SCAN single point (36 atoms, 24 k-points): 10 s on 16 vCPUs (AMD EPYC).", "Our DFT code, HSE06 single point with band energies (36 atoms, 12 k-points, bands at 3 k-points): 4.8 min on 16 vCPUs (AMD EPYC).", "Our DFT code, r²SCAN single point with band energies (36 atoms, 48 k-points, bands at 4 k-points): 17 s on 16 vCPUs (AMD EPYC).", "Our DFT code, r²SCAN DFPT Γ-point phonons, permittivity and Born charges with their ground state (36 atoms, 24 k-points, further k-points of its own for the field's response): 2.1 min on 16 vCPUs (AMD EPYC).", "pydefect, finite-size charge corrections, 17 runs: 2 to 4 s each on 4 vCPUs, summing to 53 s.", "Our DFT code, r²SCAN single point, 6 runs (1 k-point): from 49 s (109 atoms, charged cell) to 2.2 min (109 atoms, spin-polarised, charged cell) on 4 vCPUs (Intel Xeon), summing to 8.7 min.", "Its runs, timed or not, include those on the perfect crystal, and any on an element, but not those behind its hull of competing phases."]}}